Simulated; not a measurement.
{"formula": "Mg2AgBi", "space_group": "P4/mmm", "property": "relaxed structure and formation energy", "method": {"name": "r²SCAN", "program": "our DFT code", "known_error": "On compounds other than oxides and halides in our tests, it missed measured formation enthalpies by 0.06 eV per atom and volumes by 1.6% on average. Its competing phases and elements may have used any of our builds. Put on one zero, their energies agreed within 0.13 meV per atom in nine of ten, but about one magnetic run in fifty ended in another state."}, "notes": ["A learned potential took the relaxation's first steps, and DFT finished it. No distortion of lower symmetry was looked for, except any that an order of spins or orbitals brings, so the crystal may be unstable against one.", "The values with spin–orbit coupling rest on a further run, with no atom moved. All the others leave it out. In our tests on six compounds, our DFT code and VASP differed by 0.01 eV per atom on average in the coupling's effect on the formation energy.", "The hull is built from a list of measured and predicted phases of these elements, in the same method. Most of those were relaxed by a learned potential and then loosely by DFT, which in a few left the potential's cell as it was.", "In our tests the cohesive energies of 22 transition metals missed by 0.4 eV per atom on average, and a compound carries its elements' errors in proportion.", "Without spin–orbit coupling, which lowers free atoms of Tl, Pb, Bi and Po, the cohesive energy is too high.", "The states at the Fermi level are averaged over about 0.1 eV.", "The formation energy is relative to hcp Mg, fcc Ag and rhombohedral Bi.", "Our list of phases has no other structure of this formula, so none was compared."], "structure": {"cell": {"a": 3.435, "c": 7.573}, "sites": [["Mg", "2g", 0, 0, 0.2031], ["Ag", "1c", 0.5, 0.5, 0], ["Bi", "1d", 0.5, 0.5, 0.5]], "relaxed_in": "r²SCAN", "before_relaxation": {"source": "a calculated one from the Alexandria database", "space_group": "P4/mmm", "cell": {"a": 3.381, "c": 8.077}, "sites": [["Mg", "2g", 0, 0, 0.2001], ["Ag", "1c", 0.5, 0.5, 0], ["Bi", "1d", 0.5, 0.5, 0.5]]}}, "values": {"formation_energy_eV_per_atom": -0.106, "energy_above_hull_meV_per_atom": 156, "cohesive_energy_eV_per_atom": 2.25, "band_gap_eV": 0.0, "states_at_fermi_level_per_eV_per_atom": 0.36, "unenhanced_sommerfeld_coefficient_mJ_per_K2_per_mol_of_atoms": 0.85, "density_g_per_cm3": 6.79, "volume_Å3_per_atom": 22.33, "magnetic_order": "none", "formation_energy_with_spin_orbit_eV_per_atom": -0.091, "band_gap_with_spin_orbit_eV": 0.0, "states_at_fermi_level_with_spin_orbit_per_eV_per_atom": 0.37, "dimensions_of_bonding": 3, "is_polar": false, "nearest_neighbours_Å": {"Mg–Ag": 2.87, "Mg–Bi": 3.31}, "neighbours": {"Mg": "4 Ag at 2.87 Å, 5 Mg (1 at 3.08 and 4 at 3.43 Å) and 4 Bi at 3.31 Å", "Ag": "8 Mg at 2.87 Å [cube]", "Bi": "8 Mg at 3.31 Å and 4 Bi at 3.43 Å"}, "shortest_distances_of_other_pairs_Å": {"Ag–Ag": 3.43, "Ag–Bi": 3.79}, "lowest_mixture_of_other_formulas": [{"formula": "Mg3Bi2", "space_group": "Ia-3", "share_of_atoms": 0.625, "formation_energy_eV_per_atom": -0.324, "structure_is_from": "the Materials Project"}, {"formula": "MgAg3", "space_group": "Cmcm", "share_of_atoms": 0.25, "formation_energy_eV_per_atom": -0.13, "structure_is_by_analogy": true}, {"formula": "MgAg", "space_group": "Pm-3m", "share_of_atoms": 0.125, "formation_energy_eV_per_atom": -0.211, "structure_is_from": "the Materials Project"}], "energy_above_that_mixture_meV_per_atom": 156}, "notes_on_the_results": {"notes": ["No lower state came from starting with parallel or opposed spins."]}, "run_times": {"relaxation_and_ground_state": ["The learned potential PET-MAD, first guess at the structure, which DFT may not use (4 atoms): 19 s on 4 vCPUs (AMD EPYC).", "Our DFT code, r²SCAN single point, 10 runs: from 5 s (4 atoms, 384 k-points, light settings) to 15 s (8 atoms, 192 k-points, spin-polarised, light settings) on 4 vCPUs (Intel Xeon), summing to 84 s.", "Our DFT code, r²SCAN relaxation (4 atoms, 432 k-points, 8 steps): 11 s on 4 vCPUs (AMD EPYC).", "Our DFT code, r²SCAN relaxation (4 atoms, 2,352 k-points, 6 steps): 11 s on 16 vCPUs (AMD EPYC).", "Our DFT code, r²SCAN single point with band energies (4 atoms, 486 k-points, bands at 228 k-points): 16 s on 4 vCPUs (Intel Xeon).", "Our DFT code, r²SCAN single point with density of states (4 atoms, 1,600 k-points): 14 s on 4 vCPUs (AMD EPYC).", "Our DFT code, r²SCAN+SOC single point with density of states (4 atoms, 1,600 k-points): 17 s on 16 vCPUs (AMD EPYC).", "Together these used 17 vCPU-minutes."]}}